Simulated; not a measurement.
{"property": "migration barrier, by several methods", "host": "ZrO2", "host_structure": "monoclinic", "defect": "interstitial Sn", "charge": 0, "unpaired_electrons": 0, "definition": "The highest point of the lowest path that was found on which the guest can travel without end in at least one direction, counted from the defect's lowest form (a form is a relaxed local minimum), at a fixed charge and spin. As for diffusion in equilibrium, the path needn't pass through that form, though a guest that starts there has to get out of it first. The guest may take a host atom's site while that atom stays beside it (within 3.3 Å for the lowest form, unless the path has a lower one, and about 4.7 Å on the way, or 0.3 Å more in the larger cell). It leaves out the energy to form the defect, and any trapping at others. That path is r²SCAN's, for travel along [1 0 1]. A rough first look in r²SCAN tried the charges +4, +2 and 0. This one was taken as the lowest of those over part of the gap. It needn't be the stable one at a given Fermi level.", "in_every_method": "The structures are r²SCAN's, in fixed supercells on the host's r²SCAN lattice, and the other methods' values are at those. A method shares the doubts of those that it builds on. There is no zero-point, thermal or spin–orbit term, and the two functionals have no added dispersion term. The values are for supercells with no spin polarisation, and a state with opposite moments on two parts of the defect can be lower.", "check_against_measurements": "The only measured barriers of interstitials in oxides were of H, Li and He in TiO₂, SnO₂ and In₂O₃. The methods agreed far better with each other than with those. The search can miss a lower form or path, which no later method would mend, and a measured barrier can include trapping or be along a harder direction.", "methods": [{"method": "r²SCAN", "program": "dft", "how": "Plane-wave PAW DFT, on the host's r²SCAN lattice, with the supercell fixed and all atoms free. Forms were relaxed from many starts and joined by climbing-image elastic bands, in r²SCAN at 420 eV, in 96 sites with one mean-value k-point. The search then went on from its low forms and hops in 240 sites with the Γ point. In all it took 132 relaxations and 84 bands in r²SCAN. r²SCAN's barrier is from single points on the deciding structures, at 520 eV with one mean-value k-point. Those runs were made earlier, and aren't among the times below.", "known_error": "It missed 5 measured barriers in oxides by 0.42 eV on average (at worst 1.16 too low).", "barrier_eV": 2.17}, {"method": "HSE06", "program": "dft", "how": "r²SCAN's value, plus the change from r²SCAN to HSE06 in self-consistent single points, in 96 sites at 520 eV with one mean-value k-point.", "known_error": "It missed 5 measured barriers in oxides by 0.44 eV on average (at worst 1.17 too low).", "barrier_eV": 2.0}, {"method": "RPA+ on r²SCAN's orbitals", "program": "dft", "how": "r²SCAN's value, plus the change from r²SCAN to exact exchange with random-phase correlation and a local short-range correction, evaluated once on r²SCAN's orbitals. That is for the whole cell of 96 sites at 500 eV, without the cores' correlation, at the one k-point (½, ½, 0).", "known_error": "It missed 5 measured barriers in oxides by 0.47 eV on average (at worst 1.16 too low). Another k-point moved its change by up to 0.24 eV in a test with a small gap, and by 0.03 or less in four others.", "barrier_eV": 2.23, "each_run_with_its_scf": ["30.4 minutes on 32 vCPUs, with 25 GiB", "30.2 minutes on 32 vCPUs, with 25 GiB"]}, {"method": "RPA+ on HSE06's orbitals", "program": "dft", "how": "HSE06's value, plus the change from HSE06 to exact exchange with random-phase correlation and a local short-range correction, evaluated once on HSE06's orbitals. That is for the whole cell of 96 sites at 500 eV, without the cores' correlation, at the one k-point (½, ½, 0).", "known_error": "It missed 5 measured barriers in oxides by 0.47 eV on average (at worst 1.16 too low). Other k-points moved its change by up to 0.05 eV in five hops in Si and Ge.", "barrier_eV": 2.23, "each_run_with_its_scf": ["31.5 minutes on 32 vCPUs, with 38 GiB", "36.5 minutes on 32 vCPUs, with 38 GiB"]}, {"method": "CCSD(T) embedded in RPA+", "program": "dft", "how": "The value in RPA+ on HSE06's orbitals, plus the change when coupled cluster with singles, doubles and perturbative triples replaces it for a region around the defect, in the same cell and at the same k-point. It keeps about 8 to 11 virtual natural orbitals for each occupied one, with an MP2 correction for more. The rest of the crystal stays in RPA+.", "known_error": "It missed 5 measured barriers in oxides by 0.46 eV on average (at worst 1.13 too low). A larger region or more virtual orbitals moved it by up to 0.03 eV in five simple closed-shell hops.", "why_null": "It wasn't run, since a region of whole shells, with all the nearest neighbours of the atoms that change, would have over about 48 occupied orbitals, the limit that was set for these machines' memory.", "barrier_eV": null}], "structures": {"about": "r²SCAN's places in the smaller cell, in Å, of the atoms near the change, at the minimum and then at the saddle, where like atoms are paired by nearness. The saddle needn't lie beside the minimum, so the arrows needn't show a single hop, and an atom's periodic image may be nearer to the guest than the place that is shown.", "unit_cell_ang": [[5.154, 0.0, 0.0], [0.0, 5.226, 0.0], [-0.872, 0.0, 5.259]], "supercell_ang": [[-1.744, 0.0, 10.518], [9.436, 0.0, 5.259], [-0.872, 10.451, 5.259]], "atoms": ["Sn 0.00 0.00 0.00 → -0.82 -0.22 -1.63", "Zr -0.76 0.24 -3.71 → -0.35 0.07 -4.29", "O 0.42 1.73 -4.50 → 0.44 1.86 -4.52", "O 1.01 -0.83 -3.45 → 1.30 -0.74 -3.50", "O -1.47 -1.27 -5.07 → -1.52 -1.36 -5.14", "O 0.13 1.08 -1.95 → 0.51 1.39 -1.76", "O 0.58 -1.98 -0.97 → 0.50 -1.68 -0.91", "O -2.34 1.34 -2.66 → -2.41 1.41 -2.67", "O -1.94 1.26 -5.30 → -1.88 1.26 -5.43", "O -0.12 -1.08 1.95 → 0.03 -0.89 1.77", "O -1.87 -1.32 -2.44 → -2.31 -1.74 -2.30", "O -0.58 1.98 0.98 → -0.54 1.82 0.89", "Zr 1.98 -0.16 -1.68 → 2.03 -0.12 -1.56", "Zr -1.98 0.16 1.68 → -1.72 0.21 1.48", "O -2.50 -1.38 0.19 → -2.42 -1.40 0.24", "Zr -1.30 2.46 -1.06 → -1.23 2.44 -1.03", "Zr -3.49 -0.23 -1.48 → -3.60 -0.21 -1.46", "O 1.33 -1.73 -6.02 → 1.24 -1.60 -5.99", "O 2.51 1.38 -0.18 → 2.47 1.29 -0.08", "Zr -1.25 -2.88 -1.10 → -1.34 -3.08 -1.05", "Zr 1.30 -2.46 1.07 → 1.25 -2.38 1.08", "O -2.95 1.29 -0.04 → -2.99 1.31 -0.03", "O 0.74 0.83 -7.07 → 0.81 0.87 -7.09", "Zr -0.38 2.41 -6.35 → -0.35 2.44 -6.44", "O 2.95 -1.29 0.05 → 2.84 -1.26 0.09"]}, "run_times": ["r²SCAN single point, in the DFT code, 2 runs (97 atoms): 11 s each on 16 vCPUs (AMD EPYC).", "HSE06 single point, in the DFT code, 2 runs (97 atoms): 68 to 69 s each on 16 vCPUs (AMD EPYC).", "RPA+ single point on r²SCAN's orbitals, in the DFT code, 2 runs (97 atoms): 1,815 to 1,823 s each on 32 vCPUs (AMD EPYC).", "RPA+ single point on HSE06's orbitals, in the DFT code, 2 runs (97 atoms): 1,891 to 2,188 s each on 32 vCPUs (AMD EPYC)."]}